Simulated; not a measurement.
{"series": "Ions by the loss of Me from SiMe₃₋ₙClₙ, in the gas", "what_changes": "the number of Me ligands that Cl replaces, n", "about": "These values are gathered from the members' own records, and the series may have further members that aren't given here. A pair of members is compared in the methods that have both. The methods disagree on it if two put it in opposite orders, each by more than any stated margin, and it's otherwise too close to tell if one is within that margin. Signs are counted likewise. A percentage is null where the mean size is within the margin. Agreement between methods doesn't show that they're right.", "quantities": [{"quantity": "the threshold at 0 K of dissociative attachment, with the electron on what is lost, in eV", "methods_and_checks": ["A threshold is the least energy that an electron has to bring for the parts at rest, with no barrier or resonance calculated, and a negative one means that the step gives out energy. Single points in PySCF, in a triple-zeta basis with diffuse functions (quadruple zeta for CCSD(T)), on ωB97X-D3(BJ) structures, with a shared spin–orbit shift and, unless the value is vertical, zero-point energy. A member may never have been made. Each ion has the lowest form that any start reached. Other isomers weren't searched for, and may lie lower. Thresholds of attachment aren't checked against measurements."], "members": [{"member": "e⁻ + SiMe3 → SiMe2 + CH3⁻", "ωB97M-V": 2.52, "PBE0-D3(BJ)": 2.91, "r²SCAN-D4": 2.93, "B2GP-PLYP-D3(BJ)": 2.73, "CCSD(T)": 2.59}, {"member": "e⁻ + SiMe2Cl → SiMeCl + CH3⁻", "ωB97M-V": 2.23, "PBE0-D3(BJ)": 2.61, "r²SCAN-D4": 2.64, "B2GP-PLYP-D3(BJ)": 2.45, "CCSD(T)": 2.3}, {"member": "e⁻ + SiMeCl2 → SiCl2 + CH3⁻", "ωB97M-V": 1.85, "PBE0-D3(BJ)": 2.24, "r²SCAN-D4": 2.26, "B2GP-PLYP-D3(BJ)": 2.08, "CCSD(T)": 1.94}], "agreement": {"margin": 0.05, "all methods": {"on_each_member's_sign": {"agree": 3, "disagree": 0}, "on_each_pair's_order": {"agree": 3, "disagree": 0}}, "PBE0-D3(BJ) against ωB97M-V": {"on_each_member's_sign": {"agree": 3, "disagree": 0}, "on_each_pair's_order": {"agree": 3, "disagree": 0}, "mean_difference": 0.387, "mean_absolute_difference_as_percent_of_the_mean_size": 17.6, "mean_absolute_difference_in_changes_between_members_as_percent_of_their_mean_size": 1.5}, "r²SCAN-D4 against ωB97M-V": {"on_each_member's_sign": {"agree": 3, "disagree": 0}, "on_each_pair's_order": {"agree": 3, "disagree": 0}, "mean_difference": 0.41, "mean_absolute_difference_as_percent_of_the_mean_size": 18.6, "mean_absolute_difference_in_changes_between_members_as_percent_of_their_mean_size": 0.0}, "B2GP-PLYP-D3(BJ) against ωB97M-V": {"on_each_member's_sign": {"agree": 3, "disagree": 0}, "on_each_pair's_order": {"agree": 3, "disagree": 0}, "mean_difference": 0.22, "mean_absolute_difference_as_percent_of_the_mean_size": 10.0, "mean_absolute_difference_in_changes_between_members_as_percent_of_their_mean_size": 3.0}, "CCSD(T) against ωB97M-V": {"on_each_member's_sign": {"agree": 3, "disagree": 0}, "on_each_pair's_order": {"agree": 3, "disagree": 0}, "mean_difference": 0.0767, "mean_absolute_difference_as_percent_of_the_mean_size": 3.5, "mean_absolute_difference_in_changes_between_members_as_percent_of_their_mean_size": 3.0}}}, {"quantity": "the threshold at 0 K of dissociative ionisation, in eV", "methods_and_checks": ["A threshold is the least energy that an electron has to bring for the parts at rest, with no barrier or resonance calculated, and a negative one means that the step gives out energy. Single points in PySCF, in a triple-zeta basis with diffuse functions (quadruple zeta for CCSD(T)), on ωB97X-D3(BJ) structures, with a shared spin–orbit shift and, unless the value is vertical, zero-point energy. A member may never have been made. Each ion has the lowest form that any start reached. Other isomers weren't searched for, and may lie lower. The check that follows covers only the members that are marked as within it. On 16 measured thresholds of dissociative ionisation (of halomethanes, three hydrides and three carbonyls), ωB97M-V is off by a mean of 0.25 eV (2.1%), which passes the limit of 3% that was set beforehand, as do its trends."], "members": [{"member": "e⁻ + SiMe3 → SiMe2⁺ + CH3 + 2 e⁻", "ωB97M-V": 10.32, "PBE0-D3(BJ)": 10.4, "r²SCAN-D4": 10.28, "B2GP-PLYP-D3(BJ)": 10.32, "CCSD(T)": 10.49}, {"member": "e⁻ + SiMe2Cl → SiMeCl⁺ + CH3 + 2 e⁻", "ωB97M-V": 10.85, "PBE0-D3(BJ)": 10.94, "r²SCAN-D4": 10.8, "B2GP-PLYP-D3(BJ)": 10.86, "CCSD(T)": 10.98}, {"member": "e⁻ + SiMeCl2 → SiCl2⁺ + CH3 + 2 e⁻", "ωB97M-V": 11.53, "PBE0-D3(BJ)": 11.62, "r²SCAN-D4": 11.46, "B2GP-PLYP-D3(BJ)": 11.53, "CCSD(T)": 11.62}], "agreement": {"margin": 0.05, "all methods": {"on_each_member's_sign": {"agree": 3, "disagree": 0}, "on_each_pair's_order": {"agree": 3, "disagree": 0}}, "PBE0-D3(BJ) against ωB97M-V": {"on_each_member's_sign": {"agree": 3, "disagree": 0}, "on_each_pair's_order": {"agree": 3, "disagree": 0}, "mean_difference": 0.0867, "mean_absolute_difference_as_percent_of_the_mean_size": 0.8, "mean_absolute_difference_in_changes_between_members_as_percent_of_their_mean_size": 0.8}, "r²SCAN-D4 against ωB97M-V": {"on_each_member's_sign": {"agree": 3, "disagree": 0}, "on_each_pair's_order": {"agree": 3, "disagree": 0}, "mean_difference": -0.0533, "mean_absolute_difference_as_percent_of_the_mean_size": 0.5, "mean_absolute_difference_in_changes_between_members_as_percent_of_their_mean_size": 2.5}, "B2GP-PLYP-D3(BJ) against ωB97M-V": {"on_each_member's_sign": {"agree": 3, "disagree": 0}, "on_each_pair's_order": {"agree": 3, "disagree": 0}, "mean_difference": 0.00333, "mean_absolute_difference_as_percent_of_the_mean_size": 0.0, "mean_absolute_difference_in_changes_between_members_as_percent_of_their_mean_size": 0.8}, "CCSD(T) against ωB97M-V": {"on_each_member's_sign": {"agree": 3, "disagree": 0}, "on_each_pair's_order": {"agree": 3, "disagree": 0}, "mean_difference": 0.13, "mean_absolute_difference_as_percent_of_the_mean_size": 1.2, "mean_absolute_difference_in_changes_between_members_as_percent_of_their_mean_size": 6.6}}}, {"quantity": "the threshold at 0 K of dissociative attachment, with the electron on what remains, in eV", "methods_and_checks": ["A threshold is the least energy that an electron has to bring for the parts at rest, with no barrier or resonance calculated, and a negative one means that the step gives out energy. Single points in PySCF, in a triple-zeta basis with diffuse functions (quadruple zeta for CCSD(T)), on ωB97X-D3(BJ) structures, with a shared spin–orbit shift and, unless the value is vertical, zero-point energy. A member may never have been made. Each ion has the lowest form that any start reached. Other isomers weren't searched for, and may lie lower. Thresholds of attachment aren't checked against measurements."], "members": [{"member": "e⁻ + SiMe3 → SiMe2⁻ + CH3", "ωB97M-V": 2.25, "PBE0-D3(BJ)": 2.28, "r²SCAN-D4": 2.14, "B2GP-PLYP-D3(BJ)": 2.27, "CCSD(T)": 2.2}, {"member": "e⁻ + SiMe2Cl → SiMeCl⁻ + CH3", "ωB97M-V": 1.56, "PBE0-D3(BJ)": 1.6, "r²SCAN-D4": 1.49, "B2GP-PLYP-D3(BJ)": 1.59, "CCSD(T)": 1.53}, {"member": "e⁻ + SiMeCl2 → SiCl2⁻ + CH3", "ωB97M-V": 0.83, "PBE0-D3(BJ)": 0.87, "r²SCAN-D4": 0.79, "B2GP-PLYP-D3(BJ)": 0.86, "CCSD(T)": 0.83}], "agreement": {"margin": 0.05, "all methods": {"on_each_member's_sign": {"agree": 3, "disagree": 0}, "on_each_pair's_order": {"agree": 3, "disagree": 0}}, "PBE0-D3(BJ) against ωB97M-V": {"on_each_member's_sign": {"agree": 3, "disagree": 0}, "on_each_pair's_order": {"agree": 3, "disagree": 0}, "mean_difference": 0.0367, "mean_absolute_difference_as_percent_of_the_mean_size": 2.4, "mean_absolute_difference_in_changes_between_members_as_percent_of_their_mean_size": 0.7}, "r²SCAN-D4 against ωB97M-V": {"on_each_member's_sign": {"agree": 3, "disagree": 0}, "on_each_pair's_order": {"agree": 3, "disagree": 0}, "mean_difference": -0.0733, "mean_absolute_difference_as_percent_of_the_mean_size": 4.7, "mean_absolute_difference_in_changes_between_members_as_percent_of_their_mean_size": 4.9}, "B2GP-PLYP-D3(BJ) against ωB97M-V": {"on_each_member's_sign": {"agree": 3, "disagree": 0}, "on_each_pair's_order": {"agree": 3, "disagree": 0}, "mean_difference": 0.0267, "mean_absolute_difference_as_percent_of_the_mean_size": 1.7, "mean_absolute_difference_in_changes_between_members_as_percent_of_their_mean_size": 0.7}, "CCSD(T) against ωB97M-V": {"on_each_member's_sign": {"agree": 3, "disagree": 0}, "on_each_pair's_order": {"agree": 3, "disagree": 0}, "mean_difference": -0.0267, "mean_absolute_difference_as_percent_of_the_mean_size": 1.7, "mean_absolute_difference_in_changes_between_members_as_percent_of_their_mean_size": 3.5}}}]}